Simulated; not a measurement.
{"material": "amorphous ZnSnO₃", "defect": "Li in place of Zn", "method": "These results are calculated by density functional theory, in the hybrid HSE06 unless a key names another functional. The film is modelled by 6 periodic cells, with no surface, which were chosen from 8 for a low energy and a wide gap. First the learned potential PET-MAD-S 1.6 quenched them from the melt at about 60 K/ps, with springs to keep hot anions from pairing. r²SCAN then aged each by keeping whichever of over 100 local disturbances lowered it, and r²SCAN+rVV10 relaxed it to zero stress. Plain r²SCAN then relaxed its atoms once more. Each site is a random Zn atom of a cell. The film only relaxes about the defect, and isn't melted or annealed with it, so an impurity that was there during growth may be bonded otherwise. Our plane-wave PAW DFT code relaxed each charge at fixed volume and spin, first in r²SCAN (500 eV) from distorted starts and from the neighbouring charges' structures, and then in HSE06 (450 eV) from the best of those, at the k-point (¼, ¼, ¼), with Γ too for the band edges. Spin–orbit coupling and zero-point motion are left out. Charged cells have Kumagai and Oba's correction, and vertical levels that of Gake et al., both in our own code, with the film's dielectric constants from perturbation theory in r²SCAN, at Γ in one to three of its cells.", "known_error": "In our tests, mostly on vacancies, H and main-group guests in oxides and nitrides, a site's thermodynamic level in HSE06 moved by 0.05 eV in VASP at the same structures (root mean square), by 0.2 in a cell four times as large, and by 0.2 with 60% more starts, which moved a mean of six sites by 0.1. Most hardly moved, and a few by 1 eV or more. Those starts moved HSE06's vertical levels by 0.4 eV, and formation energies in both HSE06 and r²SCAN by 0.2, apart from two sites in Si₃N₄. Where we compared them, HSE06's gaps of such cells lay from about 1.5 eV under measured ones (SiO₂ and AlN) to about 1 over (Nb₂O₅), so whether a level near an edge is in a real film's gap isn't settled.", "check_against_measurements": "In HSE06, eleven vertical levels in amorphous oxides were 0.9 eV from measured absorption, photoemission and detrapping energies (root mean square), which misses our bar of 0.6, though an absorption also has the attraction that these leave out. The error in a change was 1.2 eV, against 2.1 for predicting none. HSE06's thermodynamic levels in two silicate glasses failed against redox potentials in melts: under 80% of pairs were in order, and changes were worse than predicting none. A melt compensates each charge and these cells don't, and the errors follow the defect's charge, by about 1 eV for each unit.", "definitions": "A level is the Fermi level at which two relaxed charges are equal in energy, whatever barrier lies between them. A vertical level keeps the atoms of its first charge, and has no attraction between electron and hole. Each method's edges are its own highest filled and lowest empty levels of the same cell with nothing added. They can be tail states, and they and the film's own traps can lie on the miscoordinated atoms that a fast quench leaves. U is the level at which a charge gains an electron less that at which it loses one. It is given only at sites where every carrier is on or beside the defect, and the spin on the Li changes in both steps with no bond between anions made or broken, so its mean needn't be the difference of the mean levels. A carrier counts as spread if under about half of it lies in a sphere of 15 atoms' volume. So small a cell can't hold a shallow, hydrogen-like state. A state with no unpaired electron is spin-restricted. Each method has its own state of each charge, which is the lowest that it found, except that one with a spread carrier has to be 0.7 eV lower to count, and one with a carrier trapped elsewhere 0.5 eV. Charges that weren't tried can be lower, as the film itself can trap further carriers. A bond is any contact within 0.45 Å of the covalent radii's sum that no third atom bridges at over 80°. Formation energies have the Fermi level at the method's own valence edge, and exchange atoms with bcc Li and hcp Zn. They leave out what the glass itself gained, where undoing the defect shows a gain. If the Li held all the change, its formal valence would be the charge plus 2.", "charges_tried": ["0", "−1"], "sites": 6, "levels": [{"charges": "0/−1", "above_valence_edge_in_hse06_ev": {"mean": 0.79, "standard_deviation": 0.31, "sites": 6}, "below_conduction_edge_in_hse06_ev": {"mean": 1.71, "standard_deviation": 0.28, "sites": 6}, "above_valence_edge_by_site_in_hse06_ev": [0.5, 1.2, 0.37, 0.86, 0.81, 1.02], "above_valence_edge_where_all_carriers_are_on_or_beside_the_defect_in_hse06_ev": {"mean": 0.69, "standard_deviation": 0.31, "sites": 4}, "above_valence_edge_in_r2scan_ev": {"mean": 0.18, "standard_deviation": 0.11, "sites": 6}, "notes_on_hse06": ["At 4 of the 6 sites the spin changes on the atoms beside the Li, and hardly on the Li itself.", "At 2 of the 6 sites a carrier lies mainly on the film's atoms beyond the defect's first neighbours at charge 0, in a trap that the film has anyway or that the defect made."]}], "vertical_levels": [{"from_charge": "0", "to_charge": "−1", "above_valence_edge_in_hse06_ev": {"mean": 2.06, "standard_deviation": 0.45, "sites": 4}, "below_conduction_edge_in_hse06_ev": {"mean": 0.46, "standard_deviation": 0.38, "sites": 4}, "above_valence_edge_by_site_in_hse06_ev": [1.77, null, 1.6, 2.25, null, 2.59], "notes_on_hse06": ["At 2 of the 6 sites there is no value, as a carrier lay away from the defect, the orbital nearest the gap wasn't the defect's, the changed state wasn't found on it, or a calculation failed. The mean leaves such sites out."]}], "states_in_hse06": [{"charge": "0", "sites_by_where_its_carriers_lie": {"on or beside the defect": 4, "some trapped elsewhere in the film": 2}, "sites_where_it_is_the_lowest_of_the_charges_tried_somewhere_in_the_gap": 6, "sites_by_unpaired_electrons": {"1": 6}, "sites_by_element_with_most_spin": {"O": 6}, "the_guests_spin_and_bonds_are_of": "the 4 of these sites with no carrier elsewhere", "spin_on_the_added_Li_where_the_state_has_unpaired_electrons": {"mean": 0.0, "standard_deviation": 0.0, "sites": 4}, "bonds_of_the_added_Li": {"O": {"mean_number": 3.8, "mean_length_angstrom": 1.98}, "Zn": {"mean_number": 0.2, "mean_length_angstrom": 2.82}}, "formation_energy_in_r2scan_ev": {"mean": 0.36, "standard_deviation": 0.25, "sites": 6}}, {"charge": "−1", "sites_where_it_is_the_lowest_of_the_charges_tried_somewhere_in_the_gap": 6, "sites_by_unpaired_electrons": {"0": 6}, "bonds_of_the_added_Li": {"O": {"mean_number": 3.8, "mean_length_angstrom": 1.98}, "Zn": {"mean_number": 0.2, "mean_length_angstrom": 2.9}}, "formation_energy_in_r2scan_ev": {"mean": 0.54, "standard_deviation": 0.28, "sites": 6}}], "film": {"cells": 6, "atoms_in_a_cell": {"O": 63, "Sn": 21, "Zn": 21}, "atoms_of_all_its_cells_by_number_of_bonds_in_r2scan": {"O": {"2": 3, "3": 251, "4": 124}, "Sn": {"4": 1, "5": 35, "6": 90}, "Zn": {"3": 5, "4": 87, "5": 31, "6": 3}}, "density_in_r2scan_rvv10_g_per_cm3": 6.31, "static_dielectric_constant_in_r2scan": 15.21, "electronic_dielectric_constant_in_r2scan": 4.31, "gap_in_hse06_ev": 2.5, "gap_in_r2scan_ev": 1.29, "cells_found_to_trap_one_hole_stably_with_nothing_added_in_hse06": "6 of 6", "level_of_that_hole_above_valence_edge_in_hse06_ev": {"mean": 0.72, "standard_deviation": 0.16, "sites": 6}, "cells_found_to_trap_one_electron_stably_with_nothing_added_in_hse06": "0 of 6"}, "run_times": ["a batch of r²SCAN relaxations in our DFT code, 50 runs (105 atoms): 14 to 676 s each on 16 vCPUs (AMD EPYC).", "a batch of r²SCAN single points in our DFT code, 6 runs (105 atoms): 11 to 14 s each on 16 vCPUs (AMD EPYC).", "a batch of HSE06 relaxations in our DFT code, 28 runs (105 atoms): 75 to 2,223 s each on 16 vCPUs (AMD EPYC, Intel Xeon).", "a batch of HSE06 single points in our DFT code, 10 runs (105 atoms): 33 to 113 s each on 16 vCPUs (AMD EPYC)."]}